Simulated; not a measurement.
{"formula": "V5Cu", "space_group": "Cmmm", "property": "relaxed structure and formation energy", "method": {"name": "r²SCAN", "program": "dft", "known_error": "On magnetic metals in our tests, it missed measured formation enthalpies by 0.08 eV per atom and volumes by 2% on average. Its competing phases and elements may have used any of our builds. Put on one zero, their energies agreed within 0.13 meV per atom in nine of ten, but about one magnetic run in fifty ended in another state."}, "notes": ["A learned potential took the relaxation's first steps, and DFT finished it. No distortion of lower symmetry was looked for, except any that an order of spins or orbitals brings, so the crystal may be unstable against one.", "The hull is built from a list of measured and predicted phases of these elements, in the same method. Most of those were relaxed by a learned potential and then loosely by DFT, which in a few left the potential's cell as it was.", "In our tests the cohesive energies of 22 transition metals missed by 0.4 eV per atom on average, and a compound carries its elements' errors in proportion.", "The states at the Fermi level are averaged over about 0.1 eV.", "A label such as V1 counts that element's sites, in the structure's order.", "The formation energy is relative to bcc V and fcc Cu.", "Our list of phases has no other structure of this formula, so none was compared.", "r²SCAN can give a metal moments that are too large, or that the real one lacks, and can choose the wrong order."], "values": {"formation_energy_eV_per_atom": 0.041, "energy_above_hull_meV_per_atom": 42, "cohesive_energy_eV_per_atom": 4.5, "band_gap_eV": 0.0, "states_at_fermi_level_per_eV_per_atom": 0.91, "unenhanced_sommerfeld_coefficient_mJ_per_K2_per_mol_of_atoms": 2.15, "density_g_per_cm3": 6.67, "volume_Å3_per_atom": 13.2, "magnetic_order": "antiferromagnetic", "kind_of_order_is_decided_in_this_method": true, "net_moment_μB_per_formula_unit": 0.0, "dimensions_of_bonding": 3, "is_polar": false, "nearest_neighbours_Å": {"V–V": 2.52, "V–Cu": 2.6}, "neighbours": {"V1": "10 V (4 at 2.52, 4 at 2.99 and 2 at 3.05 Å) and 4 Cu at 2.61 Å", "V2": "12 V at 2.53 to 3.05 Å and 2 Cu at 2.60 Å", "V3": "12 V (8 at 2.52 to 2.61 and 4 at 3.00 to 3.05 Å) and 2 Cu at 2.92 Å", "Cu": "12 V (4 at 2.60, 4 at 2.61 and 4 at 2.92 Å) and 2 Cu at 3.05 Å"}, "energy_above_that_mixture_meV_per_atom": 42}, "structure": {"cell": {"a": 4.232, "b": 12.284, "c": 3.048}, "sites": [["V", "2a", 0, 0, 0], ["V", "4i", 0, 0.3283, 0], ["V", "4j", 0, 0.1635, 0.5], ["Cu", "2c", 0.5, 0, 0.5]], "relaxed_in": "r²SCAN", "before_relaxation": {"source": "a calculated one from the Alexandria database", "space_group": "Cmmm", "cell": {"a": 4.253, "b": 12.196, "c": 3.055}, "sites": [["V", "2a", 0, 0, 0], ["V", "4i", 0, 0.3273, 0], ["V", "4j", 0, 0.1629, 0.5], ["Cu", "2c", 0.5, 0, 0.5]]}}, "notes_on_the_results": {"notes": ["The relaxed crystal is itself among the listed phases, one from Alexandria."]}, "run_times": {"relaxation_and_ground_state": ["The learned potential PET-OMat, first guess at the structure, which DFT may not use (6 atoms): 8 s on 4 vCPUs (Intel Xeon).", "r²SCAN single point, 39 runs: from 4 s (6 atoms, 384 k-points, light settings) to 2.7 min (6 atoms, 1,024 k-points, spin-polarised) on 4 vCPUs, summing to 23 min.", "r²SCAN single point, 6 runs (12 atoms, 192 k-points, spin-polarised, light settings): 10 to 23 s each on 16 vCPUs, summing to 85 s.", "r²SCAN single point (12 atoms, 192 k-points, spin-polarised, light settings): 3 s on one H100 GPU.", "r²SCAN relaxation, 6 runs (6 atoms, spin-polarised): from 29 s (480 k-points, 7 steps) to 2.9 min (1,024 k-points, 10 steps) on 4 vCPUs, summing to 7.9 min.", "r²SCAN relaxation, 2 runs (spin-polarised): 5 s (12 atoms, 243 k-points, 7 steps) and 6 s (6 atoms, 1,056 k-points, 8 steps) on one H100 GPU.", "r²SCAN relaxation (6 atoms, 1,024 k-points, spin-polarised, 8 steps): 41 s on 16 vCPUs (AMD EPYC).", "r²SCAN single point with band energies (12 atoms, 512 k-points, bands at 210 k-points, spin-polarised): 2.7 min on 4 vCPUs (Intel Xeon Platinum 8488C).", "Together these used 2.8 vCPU-hours and 14 s of an H100."]}}